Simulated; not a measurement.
{"reaction": "[Fe(H₂O)₆]³⁺ + CH₂N₅⁻ ⇌ [Fe(CH₃N₅)(OH)(H₂O)₄]²⁺ + H₂O", "what": "Binding of CH₂N₅⁻, to give Fe(III) with 1 × 5-aminotetrazolate, at a net charge of +2", "ligand": {"name": "5-aminotetrazolate", "as_a_neutral_molecule": "CH₃N₅", "SMILES_without_its_movable_protons,_and_with_its_donors_numbered": "Nc1[n-:1][n:2][n:3][n:4]1"}, "about": "An equilibrium in water at 25 °C and infinite dilution, of the sort that decides what wet etches, cleans and polishes dissolve and keep in solution. A complex here has one central atom, and is given in its lowest form found, with whatever number of bound waters that has. Ions and ligands are crossed to fill series, so many of these species would really precipitate, polymerise or react further, or form too slowly to be seen, and none of that is considered.", "series": ["Binding of CH₂N₅⁻, to give M(III) with 1 × 5-aminotetrazolate, at a net charge of +2", "Binding of L, with a charge of −1, to give Fe(III) with 1 × L, at a net charge of +2", "Binding of CH₂N₅⁻, to give Fe(III) with n × 5-aminotetrazolate, at a net charge of +3 − n"], "method": {"solvent": "There are two models of the water, both inside a continuum. The fuller one gives each solute 12 explicit outer waters, beyond any that are bound to its centre. The other has no outer waters. The continuum has no hydrogen bonds, and hydrates small or highly charged ions too weakly, so without outer waters a reaction that neutralises charge is often too favourable by many powers of ten.", "structures": "The learned potential OrbMol-v2, with a cheap continuum and corrections from DFT, searched the number of bound waters, the donors, the protons' places, the shape and the conformation. The lowest forms were then relaxed in B3LYP-D4 by PySCF, in C-PCM water with SMD's radii, with def2-SVP on H to F, def2-TZVP on heavier atoms (less the main groups' f functions), and diffuse functions on N, chalcogens and halogens. They were ranked by their free energy in ωB97M-V, the main method, less 8 kJ/mol for each bound water, which is our estimate of its gain from outer waters. The lowest was given outer waters, as were any close second and any likely form with one or two more bound waters, which may last only among outer ones. The lowest of those was then taken, by that method and the potential's vibrations, or by DFT's own where those were in doubt. It's used in every method. The model with no outer waters uses the form from which that cluster was begun, which needn't be its own lowest. Except under its clusters, a species is described below as it is with no outer waters.", "outer_waters": "The learned potential searched about 250 arrangements of the outer waters on that form, and B3LYP-D4 relaxed the whole of the likeliest cluster in which the solute keeps its protons and ligands. Its vibrations are from one-sided differences of DFT's forces, less the potential's estimate of their anharmonic error. A solute X has the chemical potential of X(H₂O)₁₂, less that of (H₂O)₁₂ at a twelfth of the liquid's concentration. One minimum so stands for the liquid's many arrangements. Bound waters may come off as it relaxes, which leaves more than 12 outer ones, and those further ones are subtracted at water's own chemical potential. The solute's conformation isn't searched again among the waters, so it may keep an inner hydrogen bond that they would really open. A free ligand, or an ion with only water's ligands, usually has the mean of two or three independent searches. Any CCSD(T) value with outer waters is ωB97M-V's, plus what CCSD(T) changes in the reaction without them, in which each proton is for this counted as H₃O⁺ less H₂O. There is none if a species has another form among the waters.", "free_energies": "All methods share the terms for nuclear motion: a rigid rotor with B3LYP-D4's unscaled harmonic vibrations, from differences of its forces, with Grimme's free-rotor entropy for modes under about 100 cm⁻¹. Small imaginary wavenumbers, which waters' nearly free turns often give, count as real. The terms include the spin's multiplicity and the symmetry number, which for a complex and its clusters is that of its donors on the nearest ideal polyhedron, halved if it's chiral and its ligand isn't. A linear complex has the whole molecule's, if that is larger. Other forms, conformers and orbital degeneracy aren't counted. Solutes are at 1 mol/L, and water is the pure liquid.", "stand_ins": "So it searched again, with a closed-shell element standing in for the centre, for the forms of [Fe(CH₃N₅)(OH)(H₂O)₄]²⁺. DFT relaxed both results with the real element, and the second was taken if it was clearly lower or a new form.", "energies": "Final energies are single points by PySCF, in the def2-TZVPD basis with density fitting, in SMD's continuum of water at 25 °C, with SMD18's radii for Br and I and at least 2 Å for each metal. Elements past Kr have def2's scalar-relativistic core potentials, and there is no other relativity, no spin–orbit coupling and no counterpoise correction. The second continuum is C-PCM, with 1.2 times the van der Waals radii (1.32 Å for H, and at least 2.4 Å for metals) and no surface tensions. The values in a vacuum are on the same structures. There most ions with two or more negative charges don't bind their last electrons, which only the basis holds in. Open shells are unrestricted. Several fillings of the centre's open shell were tried where its levels lie close.", "water": "With outer waters, a water molecule's chemical potential is the step from (H₂O)₁₂ to (H₂O)₁₃, by the means of about 16 searches of each. Without them, it's that of one molecule in the continuum, at 55.34 mol/L.", "properties": "Charges, spins and Wiberg's bond orders are of ωB97M-V's orbitals in SMD, in intrinsic atomic orbitals that are built on the free atoms' Hartree–Fock orbitals. The frontier levels are that calculation's too, where the lowest empty one is often a diffuse state, and the dipole is about the centre of mass.", "tests": "Of 464 species that were searched again with twice the starts, 13 came out over 14 kJ/mol lower with outer waters, which is 2.5 powers of ten in a constant, and 13 as much higher. The largest fall was 25 kJ/mol. Of 925 searches of outer waters on ions that had several, 1 ended over 25 kJ/mol above their middle one, or the lower of two. Such a stray is left out, but wouldn't be noticed in a complex with a ligand, which nearly always has only one. In 189 reactions with no outer waters, ωB97M-V/def2-QZVPPD was 2.9 kJ/mol from the main method on average (4.2% of their free energies' mean size). In 189 reactions with no outer waters, ωB97M-V by Psi4 was 0.9 kJ/mol from the main method on average (1.3% of their free energies' mean size).", "runs": "The runs below include those on rival forms, whose warnings needn't apply to the forms that are used."}, "results": [{"model": "with 12 outer waters", "equation": "[Fe(H₂O)₆]³⁺ + CH₂N₅⁻ ⇌ [Fe(CH₃N₅)(OH)(H₂O)₄]²⁺ + H₂O", "known_error": "Against 553 binding constants that were measured, or follow from measured constants, ωB97M-V's values with 12 outer waters were 2.5 powers of ten off on average (50% of their mean size), with a mean error of +1.8. The other methods' average misses were: PBE0-D3(BJ) 3.3, r²SCAN-D4 2.9, CCSD(T) 2.5 (on 131). Between like-charged cases that differ only in the ion or the ligand, the 2741 changes were off by 67% of their measured mean size, and 92% of the 1754 of a power of ten or more had the right sign. Within one oxidation state, the 2708 changes were off by 67% of their measured mean size, and 92% of the 1736 of a power of ten or more had the right sign. The check of ωB97M-V, whose marks were 2 powers of ten, 50% and 85%, was missed. For the 270 with a ligand that we class, like this one, as binding by one donor, the mean error was +0.3, with a standard deviation of 1.9. For the 51 with this case's charges, the mean error was +0.3, with a standard deviation of 2.1. For the 19 with this ion, the mean error was +2.4, with a standard deviation of 4.2. Too few have this ligand to give an error for those.", "scatter": "Independent searches of one solute's outer waters scatter by about 6 kJ/mol, which here is a standard deviation of about 1.3 in the value.", "log₁₀ K of binding": {"ωB97M-V": 6.4, "PBE0-D3(BJ)": 6.5, "r²SCAN-D4": 6.8}, "agreement": "The 3 methods agree in sign, and span 0.4, or 6% of ωB97M-V's value. They share the structures and the model of the water, whose errors aren't in that spread."}, {"model": "with no outer waters", "equation": "[Fe(H₂O)₆]³⁺ + CH₂N₅⁻ ⇌ [Fe(CH₃N₅)(OH)(H₂O)₄]²⁺ + H₂O", "known_error": "Against 553 binding constants that were measured, or follow from measured constants, ωB97M-V's values with no outer waters were 9.3 powers of ten off on average (185% of their mean size), with a mean error of +9.3. The other methods' average misses were: PBE0-D3(BJ) 10.0, r²SCAN-D4 10.1, LC-ωPBE-D3(BJ) 10.4, CCSD(T) 9.1 (on 188). Between like-charged cases that differ only in the ion or the ligand, the 2741 changes were off by 121% of their measured mean size, and 93% of the 1754 of a power of ten or more had the right sign. Within one oxidation state, the 2708 changes were off by 120% of their measured mean size, and 93% of the 1736 of a power of ten or more had the right sign. The check of ωB97M-V, whose marks were 2 powers of ten, 50% and 85%, was missed. For the 270 with a ligand that we class, like this one, as binding by one donor, the mean error was +6.9, with a standard deviation of 5.1. For the 51 with this case's charges, the mean error was +10.5, with a standard deviation of 5.4. For the 19 with this ion, the mean error was +18.2, with a standard deviation of 9.7. Too few have this ligand to give an error for those.", "log₁₀ K of binding": {"ωB97M-V": 17.6, "PBE0-D3(BJ)": 19.7, "r²SCAN-D4": 20.4, "LC-ωPBE-D3(BJ)": 20.2}, "agreement": "The 4 methods agree in sign, and span 2.8, or 16% of ωB97M-V's value. They share the structures and the model of the water, whose errors aren't in that spread.", "in_another_continuum": {"ωB97M-V in C-PCM": 26.7}}], "free_energy's_parts_kJ_per_mol": {"ωB97M-V energy in a vacuum": -1453.2, "ωB97M-V SMD solvation": 1332.7, "B3LYP-D4 nuclear motion, with spin and symmetry": 19.9, "total with no outer waters": -100.6, "ωB97M-V change to the model with outer waters": 64.3, "total with 12 outer waters": -36.3}, "species": [{"species": "[Fe(H₂O)₆]³⁺", "spin": "sextet", "spins_tried": ["sextet"], "ωB97M-V_⟨S²⟩": 8.754, "coordination_number": 6, "shape": "octahedral", "bonds_to_the_centre": [{"donor": "H₂O", "B3LYP-D4_lengths_Å": [2.031, 2.032, 2.033, 2.034, 2.035, 2.036], "ωB97M-V_bond_orders": [0.27, 0.26, 0.27, 0.27, 0.27, 0.27]}], "ωB97M-V_charges_e": {"Fe": 2.03, "H₂O, on average": 0.16}, "ωB97M-V_spin_on_the_centre": 4.42, "most_positive_proton": {"on": "O", "ωB97M-V_charge_e": 0.46, "B3LYP-D4_bond_length_Å": 0.974}, "ωB97M-V_levels_eV": {"highest filled": -12.939, "lowest empty": -2.692}, "ωB97M-V_dipole_D": 3.85, "ωB97M-V_SMD_solvation_energy_kJ_per_mol": -1959.8, "B3LYP-D4_zero_point_energy_kJ_per_mol": 389.2, "symmetry_number": 24, "searched": {"relaxations by the learned potential": 264, "constitutions ranked by DFT": 7, "forms that DFT began to relax": 4}, "its_clusters_with_outer_waters": [{"hydrogen_bonds_given_to_the_outer_waters": 12, "hydrogen_bonds_taken_from_them": 2, "ωB97M-V_charge_on_them_e": 1.03, "B3LYP-D4_bonds_to_the_centre_Å": {"H₂O": [2.023, 2.024, 2.038, 2.044, 2.055, 2.057]}, "ωB97M-V_chemical_potential_less_that_with_no_outer_waters_kJ_per_mol": -102.1}, {"hydrogen_bonds_given_to_the_outer_waters": 12, "hydrogen_bonds_taken_from_them": 1, "ωB97M-V_charge_on_them_e": 1.04, "B3LYP-D4_bonds_to_the_centre_Å": {"H₂O": [2.01, 2.022, 2.025, 2.03, 2.066, 2.083]}, "ωB97M-V_chemical_potential_less_that_with_no_outer_waters_kJ_per_mol": -101.3}, {"hydrogen_bonds_given_to_the_outer_waters": 12, "hydrogen_bonds_taken_from_them": 1, "ωB97M-V_charge_on_them_e": 1.06, "B3LYP-D4_bonds_to_the_centre_Å": {"H₂O": [2.021, 2.022, 2.025, 2.046, 2.066, 2.074]}, "ωB97M-V_chemical_potential_less_that_with_no_outer_waters_kJ_per_mol": -102.6}]}, {"species": "CH₂N₅⁻", "spin": "singlet", "most_positive_proton": {"on": "N", "ωB97M-V_charge_e": 0.323, "B3LYP-D4_bond_length_Å": 1.018}, "ωB97M-V_most_negative_donor's_charge_e": -0.46, "ωB97M-V_levels_eV": {"highest filled": -8.246, "lowest empty": 1.527}, "ωB97M-V_dipole_D": 6.86, "ωB97M-V_SMD_solvation_energy_kJ_per_mol": -283.6, "B3LYP-D4_zero_point_energy_kJ_per_mol": 131.9, "symmetry_number": 1, "searched": {"relaxations by the learned potential": 176, "constitutions ranked by DFT": 1, "forms that DFT began to relax": 3}, "its_clusters_with_outer_waters": [{"hydrogen_bonds_given_to_the_outer_waters": 1, "hydrogen_bonds_taken_from_them": 5, "ωB97M-V_charge_on_them_e": -0.41, "ωB97M-V_chemical_potential_less_that_with_no_outer_waters_kJ_per_mol": 4.0}, {"hydrogen_bonds_given_to_the_outer_waters": 1, "hydrogen_bonds_taken_from_them": 6, "ωB97M-V_charge_on_them_e": -0.39, "ωB97M-V_chemical_potential_less_that_with_no_outer_waters_kJ_per_mol": 0.6}, {"hydrogen_bonds_given_to_the_outer_waters": 2, "hydrogen_bonds_taken_from_them": 6, "ωB97M-V_charge_on_them_e": -0.38, "ωB97M-V_chemical_potential_less_that_with_no_outer_waters_kJ_per_mol": 3.7}]}, {"species": "[Fe(CH₃N₅)(OH)(H₂O)₄]²⁺", "spin": "sextet", "spins_tried": ["sextet"], "ωB97M-V_⟨S²⟩": 8.757, "coordination_number": 6, "shape": "octahedral", "opposite_each_other": ["H₂O and H₂O", "H₂O and OH", "H₂O and ring N (like atom 1) of CH₃N₅"], "bonds_to_the_centre": [{"donor": "ring N (like atom 1) of CH₃N₅", "B3LYP-D4_lengths_Å": [2.098], "ωB97M-V_bond_orders": [0.28]}, {"donor": "OH", "B3LYP-D4_lengths_Å": [1.839], "ωB97M-V_bond_orders": [0.67]}, {"donor": "H₂O", "B3LYP-D4_lengths_Å": [2.099, 2.099, 2.121, 2.152], "ωB97M-V_bond_orders": [0.22, 0.22, 0.2, 0.17]}], "ωB97M-V_charges_e": {"Fe": 1.9, "CH₃N₅": 0.18, "H₂O, on average": 0.11, "OH": -0.53}, "ωB97M-V_spin_on_the_centre": 4.31, "the_ligands'_movable_protons_are_on": {"ring N (like atom 1)": 1}, "most_positive_proton": {"on": "O", "ωB97M-V_charge_e": 0.447, "B3LYP-D4_bond_length_Å": 0.972}, "ωB97M-V_levels_eV": {"highest filled": -9.831, "lowest empty": -1.613}, "ωB97M-V_dipole_D": 9.8, "ωB97M-V_SMD_solvation_energy_kJ_per_mol": -879.9, "B3LYP-D4_zero_point_energy_kJ_per_mol": 465.1, "symmetry_number": 1, "searched": {"relaxations by the learned potential": 880, "constitutions ranked by DFT": 113, "forms that DFT began to relax": 19}, "B3LYP-D4_harmonic_wavenumbers_cm⁻¹": "30 54 69 91 119 123 130 138 149 153 170 174 186 188 198 204 228 265 292 303 314 327 348 358 414 421 442 453 508 530 572 592 613 631 646 654 679 694 758 768 1043 1067 1074 1129 1185 1352 1470 1488 1539 1562 1566 1572 1582 1704 3422 3571 3616 3643 3728 3731 3733 3781 3786 3804 3810 3812", "B3LYP-D4_atoms_Å": "Fe 0.000 0.000 0.000; N 2.899 2.037 -0.059; C 3.043 0.752 0.229; N 2.068 -0.177 0.305; N 2.660 -1.357 0.614; N 3.917 -1.212 0.732; N 4.189 0.090 0.500; H 1.946 2.390 -0.188; H 3.697 2.665 -0.050; O 0.193 -0.382 -2.055; O -0.392 0.015 2.062; O -2.086 -0.240 -0.299; O 0.059 1.831 -0.154; O 0.041 -2.144 0.175; H 5.145 0.449 0.541; H -0.136 0.305 -2.659; H -0.148 -1.230 -2.387; H -0.791 -0.780 2.454; H -0.891 0.776 2.404; H -2.350 -0.895 -0.969; H -2.608 -0.443 0.496; H -0.610 2.326 -0.655; H 0.924 -2.449 0.467; H -0.605 -2.546 0.779", "its_clusters_with_outer_waters": [{"hydrogen_bonds_given_to_the_outer_waters": 9, "hydrogen_bonds_taken_from_them": 3, "ωB97M-V_charge_on_them_e": 0.58, "B3LYP-D4_bonds_to_the_centre_Å": {"ring N (like atom 1) of CH₃N₅": [2.145], "OH": [1.884], "H₂O": [2.057, 2.081, 2.098, 2.112]}, "ωB97M-V_chemical_potential_less_that_with_no_outer_waters_kJ_per_mol": -44.0}], "the_first_cluster's_B3LYP-D4_atoms_Å": "Fe 0.000 0.000 0.000; N 2.591 2.479 -0.019; C 2.924 1.218 -0.342; N 2.092 0.170 -0.441; N 2.835 -0.883 -0.847; N 4.055 -0.540 -1.001; N 4.143 0.769 -0.694; H 1.656 2.576 0.396; H 3.328 3.094 0.319; O -0.454 0.372 -2.014; O 0.471 -0.573 1.945; O -1.986 -0.443 0.302; O -0.136 1.814 0.493; O 0.316 -1.976 -0.677; H 5.058 1.289 -0.743; H -0.794 1.299 -2.130; H -1.124 -0.266 -2.406; H 0.097 -1.437 2.297; H 0.209 0.126 2.587; H -2.379 -1.305 -0.001; H -2.376 -0.201 1.184; H -0.527 2.405 -0.183; H 1.265 -2.144 -0.832; H -0.069 -2.775 -0.220; O -2.216 -1.350 -2.983; H -1.828 -1.936 -3.651; H -2.476 -1.940 -2.238; O -2.920 -2.121 3.963; H -2.936 -2.014 4.926; H -2.975 -1.205 3.598; O 6.530 2.083 -0.840; H 6.489 2.922 -1.327; H 6.894 2.319 0.028; O -0.519 -2.823 2.917; H 0.068 -3.236 3.596; H -1.379 -2.614 3.368; O -0.598 1.682 3.113; H -0.303 2.383 3.713; H -0.439 1.999 2.186; O -0.916 3.004 -1.964; H -1.589 3.539 -2.410; H -0.037 3.285 -2.328; O -2.904 -2.753 -0.688; H -3.801 -3.057 -0.486; H -2.283 -3.385 -0.251; O 1.710 0.813 -3.760; H 1.011 0.508 -3.141; H 2.498 0.298 -3.529; O -2.902 0.315 2.713; H -2.154 0.902 2.992; H -3.696 0.871 2.711; O 1.650 3.406 -2.783; H 1.762 2.511 -3.185; H 2.063 3.318 -1.904; O -0.862 -4.008 0.564; H -0.747 -3.702 1.506; H -0.502 -4.906 0.508; O 1.187 -4.001 4.716; H 1.782 -3.368 5.149; H 0.738 -4.452 5.450"}], "run_times": ["a search by a learned potential (OrbMol-v2, with a cheap continuum), with single points by B3LYP-D4 in C-PCM water in PySCF, 3 runs (3 to 22 atoms): 18 to 140 s each on 8 vCPUs (AMD EPYC, Intel Xeon).", "relaxation of the likeliest forms by B3LYP-D4 in C-PCM water, in PySCF (22 atoms): 554 s on 8 vCPUs (AMD EPYC).", "a search by a learned potential (OrbMol-v2, with a cheap continuum), with single points and forces by B3LYP-D4 in C-PCM water in PySCF (22 atoms): 166 s on 8 vCPUs (AMD EPYC).", "relaxation of the likeliest forms by B3LYP-D4 in C-PCM water, in PySCF, 2 runs (3 to 8 atoms): 17 to 67 s each on 4 vCPUs (AMD EPYC).", "vibrations by B3LYP-D4 in C-PCM water, in PySCF, 2 runs (3 to 8 atoms): 5 to 66 s each on 4 vCPUs (AMD EPYC).", "def2-TZVPD single points in PySCF, in four functionals in SMD water, and in ωB97M-V also in C-PCM and a vacuum, 8 runs (3 to 24 atoms): 11 to 3,895 s each on 4 vCPUs (AMD EPYC, Intel Xeon).", "vibrations by B3LYP-D4 in C-PCM water, in PySCF, 2 runs (19 to 24 atoms): 302 to 1,002 s each on 16 vCPUs (AMD EPYC).", "a search of outer waters by a learned potential (OrbMol-v2, with a cheap continuum), 7 runs (44 to 60 atoms): 732 to 1,404 s each on 32 vCPUs (AMD EPYC).", "relaxation with outer waters by B3LYP-D4 in C-PCM water, in PySCF, 6 runs (44 to 55 atoms): 413 to 1,444 s each on 16 vCPUs (AMD EPYC, Intel Xeon).", "vibrations with outer waters by B3LYP-D4 in C-PCM water, in PySCF, 17 runs (44 to 60 atoms): 1,327 to 2,462 s each on 32 vCPUs (AMD EPYC, Intel Xeon).", "def2-TZVPD single points in PySCF, in three functionals in SMD water, 6 runs (44 to 55 atoms): 691 to 1,897 s each on 16 vCPUs (AMD EPYC, Intel Xeon).", "a search by a learned potential (OrbMol-v2, with a cheap continuum), with single points by B3LYP-D4 in C-PCM water in PySCF (24 atoms): 1,594 s on 16 vCPUs (AMD EPYC).", "relaxation of the likeliest forms by B3LYP-D4 in C-PCM water, in PySCF, 3 runs (24 atoms): 462 to 1,152 s each on 16 vCPUs (AMD EPYC, Intel Xeon).", "a search by a learned potential (OrbMol-v2, with a cheap continuum), with single points and forces by B3LYP-D4 in C-PCM water in PySCF, 2 runs (27 atoms): 1,176 to 1,944 s each on 16 vCPUs (AMD EPYC, Intel Xeon).", "a search by a learned potential (OrbMol-v2, with a cheap continuum and a closed-shell stand-in for the centre), with single points and forces by B3LYP-D4 in C-PCM water in PySCF (24 atoms): 885 s on 16 vCPUs (Intel Xeon).", "relaxation with outer waters by B3LYP-D4 in C-PCM water, in PySCF (60 atoms): 1,047 s on 32 vCPUs (Intel Xeon).", "def2-TZVPD single points in PySCF, in three functionals in SMD water (60 atoms): 1,581 s on 32 vCPUs (AMD EPYC)."]}